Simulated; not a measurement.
{"formula": "Cd5Te4S", "space_group": "R3m", "property": "Seebeck coefficient against doping and temperature", "of": {"carriers": "holes"}, "method": {"name": "Boltzmann equation at a constant relaxation time, on HSE06's bands with spin–orbit coupling, as our own script fitted them to its levels and r²SCAN's", "program": "The DFT code and BoltzTraP2 26.3.1", "known_error": "In our tests on 16 doped crystals with gaps under 1 eV in r²SCAN, it missed 66 measured coefficients by 20 μV/K in the median, and nine in ten by under 70. Our checks add no k-points between the lines that a note describes, so a value can occasionally be off by several times what they show, above all where many bands cross near an edge, as in a supercell."}, "notes": ["Each mass is that of one parabolic band with as many holes and the same conductivity or Seebeck coefficient.", "While one sign of carrier conducts, the coefficient depends on how the relaxation time changes with energy, and not on its length. The second set of values has scattering in proportion to the density of states, which in doped crystals missed measurements by more, nearly always falling short, and sometimes had the wrong sign.", "Doping only moves the Fermi level in the static crystal's bands, which is crude at 10²¹ per cm³. Phonon drag and polarons are left out, and whether the crystal can be so doped or so heated isn't calculated.", "The remaining notes are on the crystal's structure and ground state.", "Without spin–orbit coupling, a narrow gap in r²SCAN+rVV10 of a compound of Sb, Te, Hg or Tl can be too wide as well as too narrow.", "With spin–orbit coupling a gap in r²SCAN+rVV10 is usually too narrow, so it needn't be nearer the real one than the gap without."], "caution": "Some of these results are doubtful; see the notes after them.", "structure": {"cell": {"a": 4.513, "c": 55.361}, "sites": [["Cd", "3a", 0, 0, 0], ["Cd", "3a", 0, 0, 0.1949], ["Cd", "3a", 0, 0, 0.3898], ["Cd", "3a", 0, 0, 0.5974], ["Cd", "3a", 0, 0, 0.7923], ["Te", "3a", 0, 0, 0.1441], ["Te", "3a", 0, 0, 0.5466], ["Te", "3a", 0, 0, 0.7416], ["Te", "3a", 0, 0, 0.949], ["S", "3a", 0, 0, 0.3441]], "relaxed_in": "r²SCAN+rVV10", "starting_structure": "a calculated one from the Materials Project"}, "values": {"net_doping_per_cm3": [1e+18, 1e+19, 1e+20, 1e+21], "seebeck_coefficient_microvolt_per_K": {"300 K": [369, 177, 47, 28], "600 K": [457, 263, 116, 56], "900 K": [503, 339, 177, 82]}, "seebeck_coefficient_with_scattering_by_density_of_states_microvolt_per_K": {"300 K": [332, 145, -8, 2], "600 K": [405, 209, 33, 14], "900 K": [319, 258, 80, 23]}, "seebeck_coefficient_by_axis_microvolt_per_K": {"a": {"300 K": [369, 177, 45, 28], "600 K": [455, 261, 112, 56], "900 K": [509, 335, 172, 83]}, "c": {"300 K": [null, null, 186, 23], "600 K": [612, 434, 271, 49], "900 K": [330, 496, 297, null]}}, "conductivity_over_relaxation_time_1e18_per_ohm_m_s": {"300 K": [0.084, 0.78, 4.5, 28], "600 K": [0.061, 0.59, 4.2, 27], "900 K": [0.049, 0.46, 3.8, 26]}, "conductivity_over_relaxation_time_by_axis_1e18_per_ohm_m_s": {"a": {"300 K": [0.12, 1.2, 6.6, 38], "600 K": [0.091, 0.87, 6.1, 37], "900 K": [0.071, 0.68, 5.5, 36]}, "c": {"300 K": [null, null, 0.19, 8.1], "600 K": [0.002, 0.02, 0.33, 7.4], "900 K": [0.0045, 0.035, 0.45, 6.7]}}, "undoped_seebeck_coefficient_microvolt_per_K": {"600 K": -366, "900 K": -276}, "undoped_seebeck_coefficient_with_scattering_by_density_of_states_microvolt_per_K": {"600 K": -670, "900 K": -463}, "undoped_seebeck_coefficient_by_axis_microvolt_per_K": {"a": {"600 K": -208, "900 K": -179}, "c": {"600 K": -807, "900 K": -548}}, "undoped_conductivity_over_relaxation_time_1e18_per_ohm_m_s": {"600 K": 0.00065, "900 K": 0.017}, "undoped_conductivity_over_relaxation_time_by_axis_1e18_per_ohm_m_s": {"a": {"600 K": 0.00072, "900 K": 0.019}, "c": {"600 K": 0.00051, "900 K": 0.013}}, "undoped_carriers_of_each_sign_per_cm3": {"600 K": 2700000000000000.0, "900 K": 8.6e+16}, "fermi_level_below_the_valence_band_top_eV": {"300 K": [-0.05, 0.02, 0.16, 0.47], "600 K": [-0.16, -0.04, 0.13, 0.46], "900 K": [-0.3, -0.12, 0.09, 0.44]}, "conductivity_mass_in_electron_masses": {"300 K": [0.34, 0.36, 0.63, 1.0], "600 K": [0.46, 0.48, 0.68, 1.0], "900 K": [0.59, 0.61, 0.74, 1.1]}, "seebeck_mass_in_electron_masses": {"300 K": [0.38, 0.36, 0.34, 0.93], "600 K": [0.38, 0.38, 0.47, 0.94], "900 K": [0.46, 0.47, 0.56, 0.95]}, "highest_power_factor_over_relaxation_time_1e10_W_per_m_K2_s": {"300 K": 3.0, "600 K": 9.4, "900 K": 18}, "doping_at_that_power_factor_per_cm3": {"300 K": 4e+20, "600 K": 5e+20, "900 K": 7e+20}, "seebeck_coefficient_at_that_power_factor_microvolt_per_K": {"300 K": 49, "600 K": 79, "900 K": 98}, "with_a_coefficient_of_at_least_100_microvolt_per_K": {"highest_power_factor_over_relaxation_time_1e10_W_per_m_K2_s": {"300 K": 2.4, "600 K": 7.5, "900 K": 18}, "doping_at_that_power_factor_per_cm3": {"300 K": 1e+19, "600 K": 2e+20, "900 K": 6e+20}, "seebeck_coefficient_at_that_power_factor_microvolt_per_K": {"300 K": 174, "600 K": 100, "900 K": 101}}, "gap_of_these_bands_eV": 0.84}, "ground_state": {"method": "r²SCAN+rVV10", "program": "dft", "energy_above_hull_meV_per_atom": 31, "magnetic_order": "none"}, "notes_on_the_results": {"notes": ["The bands are r²SCAN's, corrected by a fit to HSE06's own levels at 34 k-points. Near the edges the fit misses a point that is left out of it by about 1 meV, on average.", "The bands have a gap of 0.84 eV, against a gap of 0.49 eV in r²SCAN with spin–orbit coupling.", "The sums count the calculated bands' states within 1.2 eV of the band edges, with BoltzTraP2's limit on the Fermi function's argument (fd._FD_XMAX) set to 60. For the second set, our script finds the mean squared velocity at each energy in bins of 0.005 meV, on up to eight randomly shifted k-meshes.", "BoltzTraP2 interpolated the bands from 151 k-points that symmetry leaves distinct, and misses further points near the edges by about 1 meV. The crystal's lattice planes lie up to 18.5 Å apart, so each k-point near a band edge was put on a line of 16 across the zone, at right angles to those planes. As a check, the sums were repeated with lines of half as many, and with a Fourier series that is smoother from one line to the next, each time with other random shifts. That changes the given tables of Seebeck coefficients and conductivities by 5% or less, with a coefficient's size taken as at least 86 μV/K and at most 500. Any that it changes by over 5%, or doesn't give, is null, as is an axis's coefficient wherever its conductivity is. So is any mass or power factor that rests on one, or itself changes by over 10%, or whose best doping isn't settled. The values along an axis are null wherever it conducts under 2% as well as the best, since the fit's errors of a few meV can exceed the bands' own dispersion along it.", "The undoped crystal's own electrons and holes change the coefficient by 10 μV/K or more up to 10¹⁸ per cm³ at 900 K, and the second set's often at heavier doping and lower temperature too. Those values hang on the gap, and on giving electrons and holes the same relaxation time.", "The undoped values hang on the gap, and the coefficient above all on the assumption that electrons and holes have the same relaxation time. At 600 and 900 K they hold only for a perfect crystal, since a real one's defects can outnumber so few carriers. At 300 K so few carriers cross the gap that they aren't given.", "The values without an axis are for grains of all orientations side by side. It can conduct under 5% as well along c as it does at best, so the coefficient there is of little use, and a few carriers of the other sign can set it.", "The highest power factor is sought among the dopings of 10¹⁷ to 10²¹ per cm³ that give the coefficient the carriers' own sign, and leave the Fermi level within 0.5 eV of the gap. At 300, 600 and 900 K its coefficient is under 100 μV/K in size, so the carriers' own conduction of heat would leave a poor thermoelectric."]}, "run_times": {"this_property": ["r²SCAN single point, 2 runs (10 atoms): 10 s (25 k-points) and 14 s (128 k-points) on 4 vCPUs (AMD EPYC).", "r²SCAN single point with band energies (10 atoms, 100 k-points, bands at 58 k-points): 12 s on 16 vCPUs (AMD EPYC).", "r²SCAN single point with band energies (10 atoms, 100 k-points, bands at 3 k-points): 16 s on 4 vCPUs (AMD EPYC).", "r²SCAN+SOC single point with band energies, 5 runs (10 atoms, 100 k-points): from 15 s (bands at 3 k-points) to 31 s (bands at 33 k-points) on 16 vCPUs (AMD EPYC), summing to 1.9 min.", "Gaussian-process model of a hybrid's correction to the bands, 3 runs: 1 to 2 s each on 4 vCPUs (AMD EPYC), summing to 4 s.", "HSE06+SOC single point with band energies, 3 runs (10 atoms, 16 k-points, light settings): from 2.3 min (bands at 9 k-points) to 3.4 min (bands at 12 k-points) on 32 vCPUs (AMD EPYC), summing to 8.4 min.", "r²SCAN+SOC single point with band energies, 2 runs (10 atoms, 100 k-points): 99 s (bands at 56 k-points) and 1.8 min (bands at 55 k-points) on 16 vCPUs (Intel Xeon).", "BoltzTraP2, band interpolation and Boltzmann transport, 3 runs (10 atoms, 20 bands): from 23 s (151 irreducible k-points) to 29 s (95 irreducible k-points) on 4 vCPUs (AMD EPYC), summing to 81 s.", "Together these used 6.1 vCPU-hours."]}}